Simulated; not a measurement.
{"formula": "Sr3AgBiO6", "space_group": "R-3c", "property": "refractive index and optical absorption", "method": {"name": "r²SCAN by independent particles, moved to HSE06's gap, without excitons, local fields, phonons or spin–orbit coupling", "program": "dft", "known_error": "In our tests on 54 crystals with direct gaps over 1.2 eV, it missed the refractive index measured below the gap by 3% on average, while Abbe numbers were about a quarter too high, and absorption near the edge was often only half the measured."}, "notes": ["If p, d or f levels of Bi form a band edge, spin–orbit coupling mixes them, which can brighten a weak or forbidden transition, though not one that parity forbids, and can shrink the spread between polarisations.", "The onsets share the error of HSE06's gap. In our tests on 80 compounds of Cu or Ag, HSE06 missed the measured gap by 0.35 eV on average, and was usually too narrow.", "The remaining notes are on the crystal's structure and ground state.", "r²SCAN puts Cu's and Ag's filled d levels too high, so such a compound's gap is typically 0.8 to 1.5 eV too narrow, and can close."], "values": {"refractive_index_at_long_wavelengths": 1.99, "electronic_permittivity": 3.97, "refractive_index_at_589_nm": 2.05, "refractive_index_at_589_nm_by_polarisation": {"across c": 2.04, "along c": 2.07}, "birefringence_at_long_wavelengths": 0.029, "birefringence_at_589_nm": 0.03, "abbe_number": 20, "onset_of_direct_absorption_at_1_per_μm_eV": 3.35, "onset_above_band_gap_eV": 0.76, "onset_of_direct_absorption_at_10_per_μm_eV": 4.25, "direct_absorption_at_589_nm_per_μm": 0, "efficiency_of_an_ideal_solar_cell_0.5_μm_thick_by_direct_absorption_percent": 3.3}, "structure": {"cell": {"a": 9.912, "c": 12.046}, "sites": [["Ag", "6a", 0, 0, 0.25], ["Sr", "18e", 0.3471, 0, 0.25], ["Bi", "6b", 0, 0, 0], ["O", "36f", 0.0297, 0.1893, 0.4013]], "relaxed_in": "r²SCAN", "starting_structure": "a guess, made by putting other elements into another crystal's structure, and relaxing or resizing it with learned potentials"}, "ground_state": {"method": "r²SCAN", "program": "dft", "energy_above_hull_meV_per_atom": 3, "magnetic_order": "none"}, "notes_on_the_results": {"notes": ["Every transition is moved up by 1.03 eV, which makes the least direct gap 2.79 eV, as in HSE06. The band gap in HSE06 is 2.59 eV, and without phonons nothing is absorbed between the two.", "The transition across r²SCAN's least direct gap, at Γ, is weak: its Kane energy 2|p|²/m is 0.13 eV, as a mean over polarisations (0.19 across c and 0.00 along c). That is summed over the 4 transitions within about 0.03 eV of the lowest. The first transition at that point whose mean Kane energy is 1 eV or more lies 0.81 eV higher.", "Direct absorption that is under 1 per μm, but can still matter in a thick piece, begins at the least direct gap of 2.79 eV.", "Some polarisation reaches 1 per μm at 3.23 eV, and at 3.54 eV all of them do, a spread of 0.31 eV. By axis, it is first reached at 3.54 eV across c and 3.23 eV along c.", "Up to 10 eV, the mean ε₂, smoothed, has peaks of 2.3 at 5.2 eV and 7.3 at 7.8 eV.", "Sunlight (AM1.5G) offers 5.2 mA/cm² above the band gap of 2.59 eV, of which a film 500 nm thick on a mirror, with no reflection at its front, absorbs 1.6 by direct transitions. With only the radiative loss of a perfect absorber with that gap, a film's efficiency would be 3.3%."]}, "run_times": {"this_property": ["HSE06 single point with band energies (22 atoms, 32 k-points, bands at 1 k-point): 44 s on 16 vCPUs (AMD EPYC).", "r²SCAN single point with independent-particle optics, 2 runs (22 atoms, 54 k-points): 21 s (1 k-point for the optics, 63 empty bands) and 14 min (101 empty bands) on 4 vCPUs (AMD EPYC).", "Together these used 69 vCPU-minutes."]}}